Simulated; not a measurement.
{"formula": "LiYRuH6", "space_group": "F-43m", "property": "band gap", "method": {"name": "HSE06, without phonons or spin–orbit coupling, but for the values that name the coupling", "program": "dft", "known_error": "In our tests on 13 compounds of Ru, Rh or Os without moments, to which it gave under 2.3 eV, HSE06's gap was always wider than the measured one, by 0.35 eV on average."}, "notes": ["If this gap lies between the filled and the empty d levels of Ru, excitations within that shell can absorb light far below it."], "values": {"band_gap_eV": 4.05, "gap_type": "indirect", "valence_top_at": "W", "conduction_bottom_at": "X", "least_direct_gap_eV": 4.09, "least_direct_gap_at": "X", "band_gap_with_spin_orbit_eV": 3.99}, "structure": {"cell": {"a": 6.844}, "sites": [["Li", "4a", 0, 0, 0], ["Y", "4b", 0.5, 0.5, 0.5], ["Ru", "4c", 0.25, 0.25, 0.25], ["H", "24g", 0.0032, 0.25, 0.25]], "relaxed_in": "r²SCAN", "starting_structure": "a calculated one, made by putting other elements into a structure from the Materials Project or the Crystallography Open Database and relaxing it with the learned potential PET-OMat"}, "ground_state": {"method": "r²SCAN", "program": "dft", "energy_above_hull_meV_per_atom": 0, "band_gap_eV": 3.02, "magnetic_order": "none"}, "notes_on_the_results": {"notes": ["The gap with spin–orbit coupling is HSE06's, less the 0.06 eV that the coupling takes from the gap in r²SCAN on this structure."]}, "run_times": {"this_property": ["HSE06 single point (9 atoms, 4×4×4 k-mesh): 4 s on 16 vCPUs (AMD EPYC).", "r²SCAN+SOC single point with band energies (9 atoms, 5×5×5 k-mesh, with a search for the band edges over many further k-points): 4 s on 16 vCPUs (Intel Xeon).", "Together these used 2.1 vCPU-minutes.", "Of these, the runs added for a study of the band edges with spin–orbit coupling (methods run: r²SCAN+SOC) used 64 vCPU-seconds.", "A calculation may also rest on runs that weren't added for it."]}}